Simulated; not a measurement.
{"formula": "La2CuS4", "space_group": "P2_1/c", "property": "refractive index and optical absorption", "method": {"name": "r²SCAN by independent particles, moved to HSE06's gap, without excitons, local fields, phonons or spin–orbit coupling", "program": "dft", "known_error": "In our tests on 54 crystals with direct gaps over 1.2 eV, it missed the refractive index measured below the gap by 3% on average, while Abbe numbers were about a quarter too high, and absorption near the edge was often only half the measured."}, "notes": ["r²SCAN misplaces the f levels of La, so the transitions from or to them are unreliable.", "The onsets share the error of HSE06's gap. In our tests on 80 compounds of Cu or Ag, HSE06 missed the measured gap by 0.35 eV on average, and was usually too narrow.", "Coordinates of k are in the reciprocal axes of the conventional cell.", "The remaining notes are on the crystal's structure and ground state.", "r²SCAN puts Cu's and Ag's filled d levels too high, so such a compound's gap is typically 0.6 to 1.1 eV too narrow, and can close."], "caution": "The crystal's structure or ground state is in some doubt; see the notes after the results.", "values": {"refractive_index_at_long_wavelengths": 2.67, "electronic_permittivity": 7.12, "refractive_index_at_589_nm": 2.9, "refractive_index_at_589_nm_by_polarisation": {"perpendicular to the bc plane": 2.86, "along c": 2.91, "along b": 2.92}, "birefringence_at_long_wavelengths": 0.045, "birefringence_at_589_nm": 0.061, "abbe_number": null, "onset_of_direct_absorption_at_1_per_μm_eV": 2.68, "onset_above_band_gap_eV": 0.19, "onset_of_direct_absorption_at_10_per_μm_eV": 3.27, "direct_absorption_at_589_nm_per_μm": 0, "efficiency_of_an_ideal_solar_cell_0.5_μm_thick_by_direct_absorption_percent": 9.8}, "structure": {"cell": {"a": 7.76, "b": 7.584, "c": 10.919, "beta": 104.66}, "sites": [["La", "4e", 0.0295, 0.1251, 0.3249], ["La", "4e", 0.4404, 0.2021, 0.139], ["Cu", "4e", 0.1776, 0.6163, 0.4959], ["S", "4e", 0.0539, 0.2123, 0.5867], ["S", "4e", 0.2527, 0.605, 0.707], ["S", "4e", 0.2903, 0.0675, 0.875], ["S", "4e", 0.3897, 0.5548, 0.0259]], "relaxed_in": "r²SCAN", "starting_structure": "a measured one from the Crystallography Open Database"}, "ground_state": {"method": "r²SCAN", "program": "dft", "energy_above_hull_meV_per_atom": 1, "magnetic_order": "none"}, "notes_on_the_results": {"notes": ["Every transition is moved up by 0.67 eV, which makes the least direct gap 2.51 eV, as in HSE06. That is also its band gap, to within 0.02 eV.", "The transition across r²SCAN's least direct gap, at a point near k = (0.32, 0, −0.13), is weak: its Kane energy 2|p|²/m is 0.11 eV, as a mean over polarisations. The first transition at that point whose mean Kane energy is 1 eV or more lies 1.32 eV higher.", "Some polarisation reaches 1 per μm at 2.51 eV, and at 2.88 eV all of them do, a spread of 0.36 eV. The first polarisation lies at 27° from c and the last at 27° from a, 76° apart.", "Up to 10 eV, the mean ε₂, smoothed, has peaks of 8.9 at 4.0 eV and 8.4 at 6.0 eV.", "The mean index rises by 0.2542 from 656 to 486 nm, for an Abbe number of 7.5, which doesn't count, since the crystal absorbs at or near those wavelengths.", "Sunlight (AM1.5G) offers 6.3 mA/cm² above the band gap of 2.49 eV, of which a film 500 nm thick on a mirror, with no reflection at its front, absorbs 4.9. With only the radiative loss of a perfect absorber with that gap, a film's efficiency would be 9.8%.", "The remaining notes are on the crystal's structure and ground state.", "Learned potentials relaxed some other structures of this formula and put them higher, and DFT didn't calculate them, so one may still be lower."]}, "run_times": {"this_property": ["HSE06 single point with band energies (28 atoms, 18 k-points, bands at 3 k-points): 35 s on 32 vCPUs (AMD EPYC).", "r²SCAN single point with independent-particle optics, 2 runs (28 atoms, 30 k-points): 30 s (1 k-point for the optics, 143 empty bands) and 12 min (212 empty bands) on 16 vCPUs (AMD EPYC).", "Together these used 3.7 vCPU-hours."]}}